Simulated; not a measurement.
{"formula": "Sr2Ag3Zn4Ga", "space_group": "P-4m2", "property": "orbital make-up of the electronic states", "method": {"name": "r²SCAN, with Löwdin's projections of the states", "program": "our DFT code", "known_error": "In our tests on 61 crystals, our DFT code and VASP agreed within 0.05 eV on a centre and 1 point on a share nine times in ten, but another choice of orbitals often changes a share by 10 to 60% of itself, and typically moves a centre by 0.1 eV, or by 0.3 for an early metal's d and 0.7 for a metal's p."}, "notes": ["Our DFT code projects the states on free atoms' orbitals, made orthogonal by Löwdin's method, and our own script averages over energy, so counts and shares are approximate.", "A shell's centre is the mean energy of the middle 80% of its filled states, over all its element's atoms, and its marks are the means around their 10% and 90% points. Its count includes its share of the bonds, so a formally empty shell has one too.", "In our tests against measurement (in arXiv:1505.05245 and arXiv:2007.11150), r²SCAN put the d states of Zn and Cd 1.6 to 3.2 eV too high.", "Energies are from the Fermi level, and states are counted down to −12 eV, or −17 for Zn 3d, Ga 4s and Ga 4p. A shell may have gaps between its marks, so its centre is a mean and needn't be a level. Weight in a distant band can pull a mark far out, and the centre too.", "Densities of states are of both spins, and are converged to about 5%, except beside narrow peaks and in dips. Those at the Fermi level are averaged over about 0.1 eV, so beside a steep edge they take in its tail.", "The empty d shell of Sr is projected on for the shares, and not for the counts.", "The d shell of Sr is wide enough to take in part of the neighbours' states, so its weight at the Fermi level can be too high."], "caution": "Some of these results are doubtful; see the notes after them.", "structure": {"cell": {"a": 4.455, "c": 10.782}, "sites": [["Sr", "2g", 0, 0.5, 0.2462], ["Ag", "1a", 0, 0, 0], ["Ag", "2g", 0, 0.5, 0.6311], ["Zn", "1c", 0.5, 0.5, 0.5], ["Zn", "1d", 0, 0, 0.5], ["Zn", "2g", 0, 0.5, 0.8738], ["Ga", "1b", 0.5, 0.5, 0]], "relaxed_in": "r²SCAN", "starting_structure": "a calculated one from the Alexandria database"}, "values": {"filled_shells": {"Ag 4d": {"electrons_per_atom": 9.9, "centre_eV": -5.22, "lower_mark_eV": -6.3, "upper_mark_eV": -4.6}, "Zn 3d": {"electrons_per_atom": 10.0, "centre_eV": -7.5, "lower_mark_eV": -7.7, "upper_mark_eV": -7.0}, "Ga 4s": {"electrons_per_atom": 1.7, "centre_eV": -6.05, "lower_mark_eV": -8.5, "upper_mark_eV": -2.2}, "Ga 4p": {"electrons_per_atom": 3.3, "centre_eV": -2.35, "lower_mark_eV": -6.1, "upper_mark_eV": -0.4}}, "states_at_the_fermi_level_per_eV_per_atom": 0.46, "mean_states_per_eV_per_atom_in_ranges_from_the_fermi_level": {"−1.5 to 0 eV": 0.37, "−0.3 to 0 eV": 0.4, "0 to 0.3 eV": 0.49, "0 to 1.5 eV": 0.43}, "shares_at_the_fermi_level_percent": {"Sr 4d": 32, "Ga 4p": 13, "Ag 4d": 3, "Ga 4s": 1, "Zn 3d": 1, "the rest": 51}, "states_at_the_fermi_level_per_eV_per_atom_of_its_element": {"Sr 4d": 0.75, "Ag 4d": 0.042, "Zn 3d": 0.007, "Ga 4s": 0.042, "Ga 4p": 0.6}}, "ground_state": {"method": "r²SCAN", "program": "our DFT code", "energy_above_hull_meV_per_atom": 53, "magnetic_order": "none"}, "notes_on_the_results": {"notes": ["Within 1.5 eV of the Fermi level the density of states, per eV and atom and averaged over about 0.1 eV, is highest (0.53) at +0.30 eV. Within 1.5 eV of the Fermi level it is lowest (0.26) at the lower end of that range.", "The rest of the states lies in shells that aren't named, such as most elements' outer s, or in no orbital, as between the atoms. At the Fermi level it is so large that the named shells are a poor description. Most metals' empty p shells aren't projected on, so their neighbours' counts and shares take in part of that weight."]}, "run_times": {"this_property": ["Our DFT code, r²SCAN single point with density of states, 2 runs (10 atoms, 256 k-points, 1,350-point k-mesh for the density of states): 31 to 33 s each on 16 vCPUs (AMD EPYC).", "Of these, the runs added for the analysis of the shells (methods run: r²SCAN) used 8.3 vCPU-minutes.", "Of these, the runs added for the analysis of the Fermi level (methods run: r²SCAN) used 8.8 vCPU-minutes.", "A calculation may also rest on runs that weren't added for it."]}}